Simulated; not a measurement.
{"material": "Pb(001) on TiAl-ended Ti₃AlN(111) (antiperovskite structure)", "family": "metal films on conducting carbides and nitrides", "design": {"metal": "Pb(001)", "substrate": "Ti3AlN(111):TiAl"}, "interface": "Pb(001) on TiAl-ended Ti₃AlN(111) (antiperovskite structure)", "metal_structure": "fcc", "model": "A clean film on a clean face, at 0 K. It is strained to a common cell with at least six of its atoms to a layer, and never to a smaller one or a multiple of that, even where the two lattices match, so it usually meets the face at many different sites. The work of adhesion is the work to part them, or twice the metal's surface energy if that is less. The contact angle follows from it by the Young–Dupré equation.", "method": "r²SCAN+rVV10 with PAW at 450 eV, in the DFT code. The learned potential PET-MAD searched for the face's reconstruction and the film's placing, and DFT relaxed the lowest that it found, with the ceramic's lower half held and the film's outer layers rigid. There is no dipole correction. Each material's crystal and surface energy, and an insulator's band edges, were calculated once beforehand, and aren't among this design's timed runs.", "check_against_measurements": {"summary": "The work of adhesion was compared with published wetting, mostly read at second hand (Samsonov 1980, Xiao 1996, Nicholas 1998, Frage 2002, and others). Nearly all is of liquid drops, whose works were divided by 0.78, the median ratio of the liquids' measured tensions to the calculated surface energies. Only six pairs on these crystals were scored, too few for a verdict. Changes between Ag, Cu, Co and Ni on TiN were 0.89 J/m² off, against 1.68 for predicting none. The one change of substrate was 2.7 J/m² off, against a single doubtful angle for Co on ZrN, so the least change is supported only for a change of metal. On TiN and TiC, Ag, Cu, Co and Sn came out 0.5 to 1.2 J/m² too high. Pairs that reacted in the laboratory or were disputed were left out, though some are allowed here, such as Co on TiC. The angle was not scored, and the height is unchecked. Those six are all on the rock salt structure. Two that were found later, Cu on Mo₂C and Ag on Ti₂SnC, were missed by 0.1 and 0.2 J/m². The second was calculated to wet fully, so its value is just twice silver's surface energy. The other structures are unchecked, as are films of Sb, Bi and compounds.", "properties": {"work of adhesion": {"bar": "missed, with an error in a change of 1.30 J/m² where at most 0.45 was allowed, on 4 independent changes where 8 were needed", "least_change_taken_as_resolved": "1.5 J/m²"}}}, "warnings": ["This face's ending names its highest atoms, or an ionic crystal's highest cation, which needn't make up its whole outer plane."], "caution": "Some of these results are doubtful; see the notes after them.", "work_of_adhesion_J_per_m2": 0.93, "work_to_part_J_per_m2": 2.07, "work_to_part_before_sides_relax_J_per_m2": 2.4, "work_to_part_by_PET_MAD_J_per_m2": 1.59, "given_back_as_sides_relax_J_per_m2": {"film": 0.23, "ceramic": 0.09}, "contact_angle_degrees": 0, "metal_surface_energy_J_per_m2": 0.47, "ceramic_surface_energy_mean_of_both_faces_J_per_m2": 2.46, "first_layer_above_highest_ceramic_atom_angstrom": 2.37, "first_layer_to_nearest_ceramic_atom": {"Pb–Ti": {"least_angstrom": 2.79, "mean_angstrom": 2.95, "film_atoms": 12, "film_atoms_near_the_least": 11, "near_means_within_angstrom": 0.35}, "Pb–Al": {"least_angstrom": 2.77, "mean_angstrom": 3.55, "film_atoms": 12, "film_atoms_near_the_least": 5, "near_means_within_angstrom": 0.35}, "Pb–N": {"least_angstrom": 3.62, "mean_angstrom": 4.27, "film_atoms": 12, "film_atoms_near_the_least": 4, "near_means_within_angstrom": 0.35}}, "in_the_top_angstrom_of_a_cell_of_the_bare_face": "1 Al and 3 Ti", "area_angstrom2": 145.9, "film_principal_strains": [0.0148, -0.0235], "angle_as_laid_between_film_shortest_in_plane_bond_and_face_shortest_repeat_degrees": 13.9, "k_mesh": [3, 2, 1], "crystals": ["Ti₃AlN is indexed in Pm-3m, with a = 4.105 Å, as DFT relaxed it. It started from the Materials Project's entry mp-10675, which PET-MAD relaxed first."], "structure_relaxed_by_PET_MAD": {"cell_angstrom": [[0.0, 10.054, 0.0], [-14.512, 5.027, 0.0], [0.0, 0.0, 29.439]], "elements": ["Ti", "Ti", "Ti", "Ti", "Ti", "Ti", "Ti", "Ti", "Ti", "Ti", "Ti", "Ti", "Ti", "Ti", "Ti", "Al", "Al", "Al", "Al", "Al", "N", "N", "N", "N", "N", "Ti", "Ti", "Ti", "Ti", "Ti", "Ti", "Ti", "Ti", "Ti", "Ti", "Ti", "Ti", "Ti", "Ti", "Ti", "Al", "Al", "Al", "Al", "Al", "N", "N", "N", "N", "N", "Ti", "Ti", "Ti", "Ti", "Ti", "Ti", "Ti", "Ti", "Ti", "Ti", "Ti", "Ti", "Ti", "Ti", "Ti", "Al", "Al", "Al", "Al", "Al", "N", "N", "N", "N", "N", "Ti", "Ti", "Ti", "Ti", "Ti", "Ti", "Ti", "Ti", "Ti", "Ti", "Ti", "Ti", "Ti", "Ti", "Ti", "Al", "Al", "Al", "Al", "Al", "N", "N", "N", "N", "N", "Pb", "Pb", "Pb", "Pb", "Pb", "Pb", "Pb", "Pb", "Pb", "Pb", "Pb", "Pb", "Pb", "Pb", "Pb", "Pb", "Pb", "Pb", "Pb", "Pb", "Pb", "Pb", "Pb", "Pb", "Pb", "Pb", "Pb", "Pb", "Pb", "Pb", "Pb", "Pb", "Pb", "Pb", "Pb", "Pb", "Pb", "Pb", "Pb", "Pb", "Pb", "Pb", "Pb", "Pb", "Pb", "Pb", "Pb", "Pb"], "positions_angstrom": [[-2.9, 3.31, 13.571], [-5.827, 8.362, 13.586], [-8.676, 3.4, 13.457], [-11.642, 8.428, 13.455], [0.014, 8.356, 13.604], [-1.44, 0.754, 13.469], [-4.332, 5.824, 13.489], [-7.237, 10.91, 13.582], [-10.156, 5.879, 13.497], [-13.067, 10.926, 13.526], [-4.366, 10.808, 13.47], [-7.251, 5.897, 13.521], [-10.161, 10.905, 13.498], [-13.08, 5.873, 13.582], [-1.47, 5.82, 13.498], [-5.808, 3.375, 13.504], [-8.747, 8.374, 13.482], [-11.564, 13.402, 13.484], [0.011, 3.374, 13.502], [-2.902, 8.307, 13.433], [-2.902, 1.657, 12.361], [-5.796, 6.722, 12.346], [-8.682, 11.724, 12.341], [-11.635, 6.696, 12.342], [-0.01, 6.725, 12.351], [-5.814, 5.035, 11.158], [-8.708, 10.05, 11.158], [-11.605, 5.022, 11.157], [0.013, 5.037, 11.162], [-2.901, 10.061, 11.138], [-4.35, 2.509, 11.164], [-7.265, 7.544, 11.157], [-10.136, 12.569, 11.139], [-13.081, 7.521, 11.156], [-1.444, 7.545, 11.153], [-7.235, 2.493, 11.158], [-10.181, 7.54, 11.14], [-13.053, 12.573, 11.162], [-1.451, 2.506, 11.165], [-4.362, 7.544, 11.151], [-8.701, 5.039, 11.152], [-11.611, 10.067, 11.152], [0.011, -0.011, 11.178], [-2.899, 5.014, 11.162], [-5.811, 10.044, 11.176], [-5.8, 3.354, 9.964], [-8.713, 8.378, 9.959], [-11.604, 13.405, 9.959], [-0.003, 3.356, 9.964], [-2.902, 8.374, 9.958], [-5.805, 11.73, 8.767], [-8.707, 6.703, 8.767], [-11.61, 11.73, 8.767], [0.0, 1.676, 8.767], [-2.902, 6.703, 8.767], [-7.256, 4.189, 8.767], [-10.159, 9.216, 8.767], [-13.061, 14.244, 8.767], [-1.451, 4.189, 8.767], [-4.354, 9.216, 8.767], [-4.354, 4.189, 8.767], [-7.256, 9.216, 8.767], [-10.159, 4.189, 8.767], [-13.061, 9.216, 8.767], [-1.451, 9.216, 8.767], [-2.902, 1.676, 8.767], [-5.805, 6.703, 8.767], [-8.707, 11.73, 8.767], [-11.61, 6.703, 8.767], [-0.0, 6.703, 8.767], [-8.709, 5.029, 7.55], [-11.612, 10.056, 7.55], [-0.002, 0.002, 7.55], [-2.904, 5.029, 7.55], [-5.807, 10.056, 7.55], [-2.905, 3.389, 6.321], [-5.807, 8.417, 6.321], [-8.71, 3.389, 6.321], [-11.612, 8.417, 6.321], [-0.002, 8.417, 6.321], [-1.425, 0.824, 6.323], [-4.328, 5.852, 6.323], [-7.23, 10.879, 6.323], [-10.132, 5.852, 6.323], [-13.035, 10.879, 6.323], [-4.386, 10.878, 6.322], [-7.288, 5.851, 6.322], [-10.191, 10.878, 6.322], [-13.093, 5.851, 6.322], [-1.483, 5.851, 6.322], [-5.807, 3.354, 6.433], [-8.709, 8.381, 6.433], [-11.612, 13.408, 6.433], [-0.002, 3.354, 6.433], [-2.904, 8.381, 6.433], [-2.906, 1.68, 5.5], [-5.808, 6.707, 5.5], [-8.711, 11.734, 5.5], [-11.613, 6.707, 5.5], [-0.003, 6.707, 5.5], [-5.593, 16.551, 16.158], [-2.92, 14.709, 16.085], [-0.622, 11.922, 16.008], [-11.625, 20.239, 15.99], [-11.311, 17.068, 16.052], [-8.68, 15.214, 15.99], [-5.188, 11.907, 16.016], [-2.891, 19.501, 16.039], [-0.208, 16.525, 16.173], [-12.814, 14.151, 16.107], [-8.999, 22.098, 16.053], [-7.504, 19.192, 16.105], [-5.318, 18.768, 18.706], [-2.89, 16.339, 18.835], [-0.522, 13.709, 18.673], [-12.582, 21.087, 18.849], [-9.756, 18.704, 18.551], [-7.698, 16.061, 18.841], [-5.258, 13.701, 18.673], [-2.883, 11.252, 18.952], [-0.456, 8.711, 18.716], [-12.58, 16.41, 18.894], [-10.55, 13.691, 18.547], [-7.724, 11.379, 18.9], [-5.318, 16.331, 21.462], [-2.899, 13.817, 21.462], [-0.48, 11.304, 21.462], [-12.574, 18.844, 21.462], [-10.155, 16.331, 21.462], [-7.736, 13.817, 21.462], [-5.318, 11.304, 21.462], [-2.899, 18.844, 21.462], [-0.48, 16.331, 21.462], [-12.574, 13.817, 21.462], [-10.155, 21.358, 21.462], [-7.736, 18.844, 21.462], [-5.318, 18.845, 23.939], [-2.899, 16.331, 23.939], [-0.48, 13.817, 23.939], [-12.574, 21.358, 23.939], [-10.155, 18.845, 23.939], [-7.736, 16.331, 23.939], [-5.318, 13.817, 23.939], [-2.899, 11.304, 23.939], [-0.48, 8.79, 23.939], [-12.574, 16.331, 23.939], [-10.155, 13.817, 23.939], [-7.736, 11.304, 23.939]]}, "structure_relaxed_by_DFT": {"cell_angstrom": [[0.0, 10.054, 0.0], [-14.512, 5.027, 0.0], [0.0, 0.0, 29.439]], "elements": ["Ti", "Ti", "Ti", "Ti", "Ti", "Ti", "Ti", "Ti", "Ti", "Ti", "Ti", "Ti", "Ti", "Ti", "Ti", "Al", "Al", "Al", "Al", "Al", "N", "N", "N", "N", "N", "Ti", "Ti", "Ti", "Ti", "Ti", "Ti", "Ti", "Ti", "Ti", "Ti", "Ti", "Ti", "Ti", "Ti", "Ti", "Al", "Al", "Al", "Al", "Al", "N", "N", "N", "N", "N", "Ti", "Ti", "Ti", "Ti", "Ti", "Ti", "Ti", "Ti", "Ti", "Ti", "Ti", "Ti", "Ti", "Ti", "Ti", "Al", "Al", "Al", "Al", "Al", "N", "N", "N", "N", "N", "Ti", "Ti", "Ti", "Ti", "Ti", "Ti", "Ti", "Ti", "Ti", "Ti", "Ti", "Ti", "Ti", "Ti", "Ti", "Al", "Al", "Al", "Al", "Al", "N", "N", "N", "N", "N", "Pb", "Pb", "Pb", "Pb", "Pb", "Pb", "Pb", "Pb", "Pb", "Pb", "Pb", "Pb", "Pb", "Pb", "Pb", "Pb", "Pb", "Pb", "Pb", "Pb", "Pb", "Pb", "Pb", "Pb", "Pb", "Pb", "Pb", "Pb", "Pb", "Pb", "Pb", "Pb", "Pb", "Pb", "Pb", "Pb", "Pb", "Pb", "Pb", "Pb", "Pb", "Pb", "Pb", "Pb", "Pb", "Pb", "Pb", "Pb"], "positions_angstrom": [[-2.901, 3.291, 13.573], [-5.867, 8.355, 13.624], [-8.626, 3.431, 13.394], [-11.685, 8.457, 13.394], [0.062, 8.35, 13.63], [-1.421, 0.722, 13.409], [-4.347, 5.789, 13.489], [-7.251, 10.88, 13.579], [-10.133, 5.89, 13.472], [-13.045, 10.966, 13.558], [-4.38, 10.781, 13.411], [-7.276, 5.945, 13.549], [-10.183, 10.92, 13.469], [-13.063, 5.848, 13.581], [-1.449, 5.782, 13.498], [-5.814, 3.37, 13.503], [-8.792, 8.383, 13.48], [-11.524, 13.409, 13.478], [0.012, 3.366, 13.501], [-2.901, 8.302, 13.407], [-2.9, 1.657, 12.356], [-5.799, 6.726, 12.359], [-8.682, 11.722, 12.33], [-11.634, 6.693, 12.33], [-0.003, 6.723, 12.362], [-5.827, 5.032, 11.153], [-8.714, 10.049, 11.132], [-11.601, 5.021, 11.131], [0.025, 5.031, 11.154], [-2.902, 10.077, 11.083], [-4.348, 2.509, 11.132], [-7.274, 7.555, 11.157], [-10.119, 12.588, 11.106], [-13.087, 7.507, 11.128], [-1.437, 7.554, 11.146], [-7.229, 2.482, 11.127], [-10.196, 7.559, 11.108], [-13.041, 12.581, 11.16], [-1.454, 2.507, 11.131], [-4.367, 7.555, 11.144], [-8.697, 5.049, 11.163], [-11.619, 10.076, 11.164], [0.016, -0.022, 11.189], [-2.9, 5.019, 11.19], [-5.818, 10.034, 11.189], [-5.802, 3.36, 9.958], [-8.712, 8.377, 9.953], [-11.606, 13.404, 9.953], [-0.002, 3.359, 9.958], [-2.901, 8.366, 9.956], [-5.805, 11.73, 8.767], [-8.707, 6.703, 8.767], [-11.61, 11.73, 8.767], [0.0, 1.676, 8.767], [-2.902, 6.703, 8.767], [-7.256, 4.189, 8.767], [-10.159, 9.216, 8.767], [-13.061, 14.244, 8.767], [-1.451, 4.189, 8.767], [-4.354, 9.216, 8.767], [-4.354, 4.189, 8.767], [-7.256, 9.216, 8.767], [-10.159, 4.189, 8.767], [-13.061, 9.216, 8.767], [-1.451, 9.216, 8.767], [-2.902, 1.676, 8.767], [-5.805, 6.703, 8.767], [-8.707, 11.73, 8.767], [-11.61, 6.703, 8.767], [0.0, 6.703, 8.767], [-8.709, 5.029, 7.55], [-11.612, 10.056, 7.55], [-0.002, 0.002, 7.55], [-2.904, 5.029, 7.55], [-5.807, 10.056, 7.55], [-2.905, 3.389, 6.321], [-5.807, 8.417, 6.321], [-8.71, 3.389, 6.321], [-11.612, 8.417, 6.321], [-0.002, 8.417, 6.321], [-1.425, 0.824, 6.323], [-4.328, 5.852, 6.323], [-7.23, 10.879, 6.323], [-10.132, 5.852, 6.323], [-13.035, 10.879, 6.323], [-4.386, 10.878, 6.322], [-7.288, 5.851, 6.322], [-10.191, 10.878, 6.322], [-13.093, 5.851, 6.322], [-1.483, 5.851, 6.322], [-5.807, 3.354, 6.433], [-8.709, 8.381, 6.433], [-11.612, 13.408, 6.433], [-0.002, 3.354, 6.433], [-2.904, 8.381, 6.433], [-2.906, 1.68, 5.5], [-5.808, 6.707, 5.5], [-8.711, 11.734, 5.5], [-11.613, 6.707, 5.5], [-0.003, 6.707, 5.5], [-5.577, 16.536, 16.127], [-2.915, 14.664, 16.035], [-0.756, 11.877, 15.932], [-11.552, 20.295, 15.93], [-11.451, 17.075, 15.927], [-8.752, 15.275, 15.929], [-5.044, 11.871, 15.934], [-2.893, 19.394, 15.978], [-0.224, 16.512, 16.138], [-12.822, 14.118, 16.044], [-8.867, 22.107, 15.926], [-7.485, 19.164, 16.047], [-5.336, 18.715, 18.663], [-2.883, 16.288, 18.748], [-0.448, 13.653, 18.567], [-12.625, 21.154, 18.747], [-9.844, 18.716, 18.268], [-7.682, 16.127, 18.748], [-5.346, 13.655, 18.558], [-2.898, 11.199, 18.779], [-0.449, 8.672, 18.668], [-12.61, 16.312, 18.794], [-10.474, 13.679, 18.26], [-7.694, 11.279, 18.793], [-5.316, 16.343, 21.284], [-2.897, 13.83, 21.284], [-0.478, 11.316, 21.284], [-12.572, 18.857, 21.284], [-10.153, 16.343, 21.284], [-7.735, 13.83, 21.284], [-5.316, 11.316, 21.284], [-2.897, 18.857, 21.284], [-0.478, 16.343, 21.284], [-12.572, 13.83, 21.284], [-10.153, 21.371, 21.284], [-7.735, 18.857, 21.284], [-5.316, 18.857, 23.761], [-2.897, 16.343, 23.761], [-0.478, 13.83, 23.761], [-12.572, 21.371, 23.761], [-10.153, 18.857, 23.761], [-7.735, 16.343, 23.761], [-5.316, 13.83, 23.761], [-2.897, 11.316, 23.761], [-0.478, 8.803, 23.761], [-12.572, 16.343, 23.761], [-10.153, 13.83, 23.761], [-7.735, 11.316, 23.761]]}, "work_of_adhesion_is_capped": "The calculated work to part is larger than the metal's own work of cohesion, so the work of adhesion is the latter. The work to part is the interface's, and a margin of under about 0.1 J/m² doesn't settle which would break first.", "notes_on_the_results": {"warnings": ["The first layer's atoms have moved sideways against one another by 0.8 Å in rms, so that layer has turned or rearranged under the rest of the film, and the results are for that structure. In PET-MAD this placing takes 1.59 J/m² to part, against a median of 1.56 for all 16.", "Relaxed from where they part, the two sides would give 2.13 J/m². The work to part is less, since a side lies lower when it's relaxed as it was first made."]}, "run_times": ["search of a film's placings with PET-MAD (148 atoms): 99 s on 16 vCPUs (AMD EPYC).", "r²SCAN+rVV10 relaxation of a slab, 5 runs (48 to 148 atoms): 47 to 374 s each on 16 vCPUs (AMD EPYC, Intel Xeon)."]}